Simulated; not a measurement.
{"formula": "ZnPdTeO6", "space_group": "P-31c", "property": "quasiparticle band gap", "method": {"name": "G₀W₀ from r²SCAN with the DFT code's correction for the incomplete basis and the self-energy's off-diagonal terms, without phonons or spin–orbit coupling, but for the values that name the coupling", "program": "The DFT code, with the basis correction and the off-diagonal terms from", "known_error": "In our tests on 13 compounds of Ru, Pd, Os, Ir or Pt, G₀W₀ from r²SCAN with the basis correction and the self-energy's diagonal alone missed 8 measured band gaps by 0.1 eV on average (by 13% in the median) and by 0.3 at worst, and was too wide in 5 and too narrow in 3. It lay from 0.12 eV below to 0.54 eV above the 5 measured optical gaps, which excitons can lower, and differed from them by 10% in the median. Spin–orbit coupling was included in those tests. No compound in those tests contains O, or has a measured gap over 2 eV, so the error may be larger here. This record also has the off-diagonal terms, which usually narrow the gaps of Zn's oxides. With them, we have no test against measurement on like compounds."}, "notes": ["For the gap with spin–orbit coupling, each band edge is moved as the coupling moves it in r²SCAN.", "Excitons absorb light below this gap: by some tens of meV in a covalent semiconductor, by up to several tenths of an eV in an oxide, and by 1 to 4 eV where molecular ions or separate groups, such as NO₂⁻ or VO₄³⁻, hold them.", "Coordinates of k are in the reciprocal axes of the conventional cell."], "structure": {"cell": {"a": 5.09, "c": 8.953}, "sites": [["Zn", "2b", 0, 0, 0], ["Pd", "2c", "1/3", "2/3", 0.25], ["Te", "2d", "2/3", "1/3", 0.25], ["O", "12i", 0.0083, 0.3547, 0.6316]], "relaxed_in": "r²SCAN", "starting_structure": "a calculated one from the Alexandria database"}, "values": {"band_gap_eV": 3.21, "gap_type": "indirect, but nearly direct", "valence_top_at": "near k = (0.54, −0.25, 0.4)", "conduction_bottom_at": "near k = (0.22, 0.21, 0.43)", "least_direct_gap_eV": 3.24, "least_direct_gap_at": "near k = (0.23, 0.23, 0.47)", "numerical_error_eV": 0.25, "quasiparticle_weight_at_valence_top": 0.73, "quasiparticle_weight_at_conduction_bottom": 0.75, "gap_between_the_same_states_in_r²SCAN_eV": 1.9, "gap_between_the_same_states_with_bare_exchange_eV": 11.9, "band_gap_with_spin_orbit_eV": 3.21, "least_direct_gap_with_spin_orbit_eV": 3.25}, "ground_state": {"method": "r²SCAN", "program": "dft", "energy_above_hull_meV_per_atom": 0, "band_gap_eV": 1.9, "band_gap_with_spin_orbit_eV": 1.91, "magnetic_order": "none"}, "notes_on_the_results": {"notes": ["At their nearest, the two edges' k-points lie 0.19 Å⁻¹ apart.", "Other k-points, in another valley or along a flat band, lie so near an edge in energy that whether the gap is direct is too close to tell. Taken at face value, the valence band is 0.03 eV lower at L than at a point near k = (0.54, −0.25, 0.4).", "On 32 k-points, with the screening and the empty bands cut off at 100 eV, G₀W₀'s gap is an unconverged 3.16 eV between the two states that form the edges with the basis correction, but before the bands mix. Extrapolating the mesh, from 12 and 32 points, changes that by +0.01 eV. The DFT code's own correction for the incomplete basis, taken from two further runs on that finer mesh, one without it and one with it and with the program's own choice of bands and screening cutoff, changes it by +0.04 eV. The self-energy's off-diagonal terms, which let the bands mix, are from one more run on that mesh, and change the gap by 0.00 eV. An edge lies between the mesh's points, where the correction is interpolated. The numerical error is about ±0.25 eV, mostly from the basis. The basis's share of that error isn't measured for this crystal, but is taken as 40% of the correction, and at least 0.25 eV. That of the mixing isn't estimated, and is left out.", "Where r²SCAN mixes Zn's filled 3d levels into the valence top, the off-diagonal terms can undo part of that and raise the top, though no second code has checked by how much.", "The weights Z, the gaps between the same states and any remark on the bands' order are for the states before they mix.", "The compact d levels of Pd and Zn converge very slowly with the basis in GW, so where they form a band edge, the gap rests on the DFT code's correction for that basis, and may be off by a few tenths of an eV. Its accuracy isn't established for Pd and Zn, where the error may be larger.", "Spin–orbit coupling changes r²SCAN's gap by under 0.02 eV.", "The quasiparticle equation is linearised, but for the off-diagonal terms' effect, which is the difference between its roots with and without them. The weights Z are from the runs without the basis correction.", "The DFT code gives the quasiparticle levels and their correction for the basis, and our own scripts extrapolate them in k-points and interpolate them onto a denser mesh of k-points."]}, "run_times": {"this_property": ["G₀W₀@r²SCAN quasiparticle energies with their ground state, 2 runs (18 atoms, 538 bands, 100 eV screening cutoff): 18 s (12 k-points) and 38 s (32 k-points) on 4 vCPUs (AMD EPYC).", "r²SCAN single point with band energies, 2 runs (18 atoms, 48 k-points, bands at 4 k-points): 7 to 9 s each on 4 vCPUs (AMD EPYC).", "G₀W₀@r²SCAN quasiparticle energies without the basis correction, with their ground state (18 atoms, 32 k-points, 538 bands, 100 eV screening cutoff): 85 s on 4 vCPUs (Intel Xeon).", "G₀W₀@r²SCAN quasiparticle energies with the basis correction, with their ground state (18 atoms, 32 k-points, 371 bands, 100 eV screening cutoff): 97 s on 4 vCPUs (Intel Xeon).", "G₀W₀@r²SCAN quasiparticle energies with the basis correction and off-diagonal terms, with their ground state (18 atoms, 32 k-points, 371 bands, 100 eV screening cutoff): 57 s on 4 vCPUs (Intel Xeon).", "r²SCAN+SOC single point with band energies (18 atoms, 48 k-points, with a search for the band edges over many further k-points): 13 s on 16 vCPUs (AMD EPYC).", "Together these used 24 vCPU-minutes."]}}